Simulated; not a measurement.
{"what": "Modifying a surface, as before an etch: added HCl, on bare amorphous InGaZnO₄", "coverage": "7 HCl molecules in the cell, which is 6.0 per nm²", "series": "The coverage changes, through 1, 2, 4, 7, 9 and 14 in the cell.", "method": "Plane-wave PAW DFT in our DFT code, with a smooth cutoff centred on 570 eV, a Γ-centred 2×2 mesh, a dipole correction, and Gaussian smearing of 0.02 eV, extrapolated to zero. Slabs and gases were relaxed in r²SCAN+rVV10. RPBE, rev-vdW-DF2 and HSE06 are single points on the r²SCAN+rVV10 structures and lattice, and of those only rev-vdW-DF2 has dispersion. The cell keeps the untreated lattice, so a modified layer can be strained. Energies have no zero-point, thermal or spin–orbit terms, and none is a barrier. Each slab's energy had a search for lower electronic states, spin-polarised ones included (a lighter one in HSE06). Each gas is the lowest of a few shapes, in each functional's own lowest spin, which needn't be the measured ground state.", "starting_surface": "Ga₁₂In₁₂Zn₁₂H₆O₅₁, over 116.4 Å². The slab was cut from a glass that the learned potential PET-MAD-S 1.6 quenched from the melt, and that r²SCAN+rVV10 relaxed to zero stress. Its lower part is held, and carries three split water molecules. That potential placed the water, and annealed the slab, and r²SCAN+rVV10 then chose among several forms. This is one patch of 1.2 nm² of one glass, whose sites differ from each other and from other patches'.", "search": "Basin hopping with short anneals, on the learned potentials PET-MAD-XS and PET-MAD-S (1.6), which have no spin, tried 10,162 structures, with the added atoms on the surface, in its bonds and beneath it. From the lowest, 400 more were tried on another learned potential. The lowest structures at a neighbouring coverage (after a further search) and with other added elements were also tried here, first on a learned potential. The structure shown was missed by this coverage's own search, and found by a further search from a neighbouring coverage's lowest. The surface's own atoms could move, but none was added or lost. A structure didn't count if a molecule had come off (but for a hydride that hydrogen bonds hold), if two like added atoms had bonded, if one lay among the held atoms, or if it stood over 6 Å above the starting top. DFT calculated 22 of them and relaxed 16, with PET-MAD-S choosing the optimiser's steps. The lowest in this cell needn't be the real surface's form, nor one that it can reach.", "known_errors": "This surface's values haven't been checked against measurements. On elemental metals, r²SCAN+rVV10 overbound 14 measured adatoms by a mean 12% of their bonds (0.41 eV), and RPBE erred by 5%. Against nine measured enthalpies of reactions among main-group gases, the bare electronic energies were off by a mean 2% (0.16 eV) in r²SCAN+rVV10, 8% in RPBE, 5% in rev-vdW-DF2 and 2% in HSE06. Against four of tungsten's fluorides, which also lack spin–orbit coupling, r²SCAN+rVV10 overbound by a mean 7% (0.9 eV). Removal energies haven't been checked against measurements, and aren't etch rates. They can jump by several eV between coverages, with how well the hole heals. Of about 1,600 whose remaining atoms another calculation also reached, a fifth were over 10% lower with the rest in its lowest known form. RPBE's removal energies can be far below the others'. In one test each on Si, TiN and HfO₂, relaxing the slabs in RPBE at its own volume raised them by 1, 5 and 19% (up to 0.65 eV), which closed under a fifth of that difference. A second search, twice as hard and from another seed, ended over 0.05 eV a cell above or below the first in 3 of 78 plain overlayers, and in 33 of 76 rebuilt layers. Those 33 differed by a median 3% of the mean reaction energy (0.04 eV), and four by over 10%. On the same structures and one k-point, VASP differed from our DFT code by a mean 0.7% in both 173 reaction energies (0.01 eV) and 100 removal energies (0.03 eV). Lower structures can still have been missed. A rebuilt layer's shift of levels depends on the structure that its search ended in, which all the methods share. In 76 such layers a second search moved it by a mean 22% (0.24 eV) in r²SCAN+rVV10, and by up to 2 eV, with a change of sign. It moved 78 plain overlayers' shifts by a mean 4%, and seven of those by 0.05 to 0.5 eV.", "lowest_structure_in_r²SCAN+rVV10": "Back bonds broken in the cell: 8. Added atoms that lie beneath a neighbour, other than H on N, O or a halogen: 0. Atoms other than H, N, O, S and halogens that lie over 1.2 Å from the starting places that they best match: 2 Zn (up to 1.7 Å). Still whole: 0 of the 7 HCl. New bonds among the surface's own atoms: 2 In–O, 1 Zn–O and 1 Ga–O. Formed, and still on the surface: 1 H₂O.", "reaction_energies_eV (negative is downhill)": [{"reaction": "HCl(g) → HCl(surface, split or whole)", "mean_from_the_starting_surface": {"r²SCAN+rVV10": -1.98, "RPBE": -1.28, "rev-vdW-DF2": -1.76, "HSE06": -1.7}, "methods_on_its_sign": "they agree", "mean_from_4_to_7_in_the_cell": {"r²SCAN+rVV10": -1.37, "RPBE": -0.83, "rev-vdW-DF2": -1.26, "HSE06": -1.14}}], "taking_off_an_atom": {"about": "The energy to take one atom of the surface into the gas, alone or with ligands from within 5 Å. PET-MAD-S ranked up to 12 unlike atoms that have enough within that reach, mostly with only their own and the nearest others, and DFT relaxed what the easiest of those left behind. That had no further search, so each value is an upper bound on its reaction's energy in this cell. A lone atom was taken from a modified site. Bonds and moves are net changes, since a like atom can drop into the hole. Only these products were tried.", "from_this_surface": [{"leaves_as": "InCl₃(g)", "its_unpaired_electrons_in_r²SCAN+rVV10": 0, "energy_eV": {"r²SCAN+rVV10": 4.71, "RPBE": 2.26, "rev-vdW-DF2": 3.95, "HSE06": 3.51}, "methods_on_the_sign": "they agree", "bonds_cut": {"In–O": 4, "Ga–Cl": 1, "Zn–Cl": 1}, "net_bonds_gained_by_the_rest": {"Ga–O": 2, "Zn–O": 1, "Ga–Cl": 1, "In–O": -1, "Zn–Cl": -1}, "its_ligands": "It had 1 of its 3 ligands, and took 2 from other atoms.", "atoms_tried": 1, "largest_move_of_the_rest_Å": 2.41, "with_the_rest_in_its_lowest_known_form": {"about": "Another calculation reached a lower structure of the remaining atoms, by taking InCl₃ off the surface with added HCl (7 in the cell), in another structure of that surface. Getting there from this one may take several hops, which weren't calculated.", "energy_eV": {"r²SCAN+rVV10": 4.17, "RPBE": 1.6, "rev-vdW-DF2": 3.39, "HSE06": 2.89}}}, {"leaves_as": "GaCl₃(g)", "its_unpaired_electrons_in_r²SCAN+rVV10": 0, "energy_eV": {"r²SCAN+rVV10": 3.7, "RPBE": 1.28, "rev-vdW-DF2": 3.11, "HSE06": 2.45}, "methods_on_the_sign": "they agree", "bonds_cut": {"Ga–O": 2, "Zn–Cl": 2}, "net_bonds_gained_by_the_rest": {"Ga–O": 1, "In–O": -1}, "its_ligands": "It had 2 of its 3 ligands, and took 1 from other atoms.", "atoms_tried": 3, "largest_move_of_the_rest_Å": 1.29}, {"leaves_as": "ZnCl₂(g)", "its_unpaired_electrons_in_r²SCAN+rVV10": 0, "energy_eV": {"r²SCAN+rVV10": 2.63, "RPBE": 0.62, "rev-vdW-DF2": 2.08, "HSE06": 1.58}, "methods_on_the_sign": "they agree", "bonds_cut": {"Zn–O": 3, "Zn–Cl": 1, "Ga–Cl": 1}, "net_bonds_gained_by_the_rest": {"Ga–O": 2, "In–O": -1}, "its_ligands": "It had 1 of its 2 ligands, and took 1 from other atoms.", "atoms_tried": 3, "largest_move_of_the_rest_Å": 1.57, "with_the_rest_in_its_lowest_known_form": {"about": "Another calculation reached a lower structure of the remaining atoms, by taking ZnCl₂ off the surface with added HCl (7 in the cell), in another structure of that surface. Getting there from this one may take several hops, which weren't calculated.", "energy_eV": {"r²SCAN+rVV10": 2.48, "RPBE": 0.74, "rev-vdW-DF2": 1.97, "HSE06": 1.58}}}, {"leaves_as": "H₂O(g)", "its_unpaired_electrons_in_r²SCAN+rVV10": 0, "energy_eV": {"r²SCAN+rVV10": 0.82, "RPBE": 0.42, "rev-vdW-DF2": 0.76, "HSE06": 0.64}, "methods_on_the_sign": "they agree", "its_ligands": "It had 2 of its 2 ligands already.", "atoms_tried": 7, "largest_move_of_the_rest_Å": 0.32}]}, "the_modified_layer": {"about": "All in r²SCAN+rVV10, as means over each group. For the surface's own atoms, two numbers are the values before and after the modification. Bonds are judged by distance. A back bond joins two of the starting surface's atoms, other than H and terminal groups, and counts as broken once it's 25% longer or another atom has gone into it. ICOHP (more negative for a stronger covalent bond, and not a bond energy) and the bond order ICOBI come from our DFT code's own, still provisional projection, and compare only between bonds of the same elements. Bader's charges are left out where their basins are in doubt. Löwdin's depend on the projection, and show only trends.", "added_atoms": [{"atoms": "3 Cl, bonded to 1 Ga", "height_over_those_Å": 1.24, "Bader_charge_e": -0.6, "Löwdin_charge_e": -0.25, "Cl–Ga": {"length_Å": 2.164, "ICOHP_eV": -6.81, "ICOBI": 0.85}}, {"atoms": "2 Cl, bonded to 2 Zn", "height_over_those_Å": 1.42, "Bader_charge_e": -0.59, "Löwdin_charge_e": -0.54, "Cl–Zn": {"length_Å": 2.271, "ICOHP_eV": -1.94, "ICOBI": 0.28}}, {"atoms": "1 Cl, bonded to 1 In", "height_over_those_Å": 1.96, "Bader_charge_e": -0.64, "Löwdin_charge_e": -0.38, "Cl–In": {"length_Å": 2.389, "ICOHP_eV": -5.5, "ICOBI": 0.76}}, {"atoms": "1 Cl, bonded to 1 Zn", "height_over_those_Å": 1.26, "Bader_charge_e": -0.65, "Löwdin_charge_e": -0.53, "Cl–Zn": {"length_Å": 2.22, "ICOHP_eV": -2.16, "ICOBI": 0.33}}, {"atoms": "7 H, bonded to 1 O", "height_over_those_Å": 0.54, "Bader_charge_e": 0.62, "Löwdin_charge_e": 0.4, "H–O": {"length_Å": 0.982, "range_Å": [0.96, 1.04], "ICOHP_eV": -9.07, "ICOBI": 0.74}}], "lowest_and_highest_added_atom_over_the_starting_top_Å": [-2.82, 1.5], "mean_distance_to_the_nearest_like_added_atom_Å": {"Cl": 3.62, "H": 2.3}, "the_surface's_atoms": [{"atoms": "1 Ga, bonded to 1 Cl of the added atoms", "rise_Å": 0.06, "Bader_charge_e": [1.89, 1.86], "change_of_Löwdin_charge_e": -0.19, "back_bonds_an_atom": {"before": 4.0, "kept": 3.0, "broken": 1.0}, "kept_back_bonds": {"to": "O", "length_Å": [1.881, 1.849], "ICOHP_eV": [-5.54, -6.13], "ICOBI": [0.596, 0.637]}}, {"atoms": "1 Ga, bonded to 2 Cl of the added atoms", "rise_Å": 0.45, "Bader_charge_e": [1.92, 1.8], "change_of_Löwdin_charge_e": -0.32, "back_bonds_an_atom": {"before": 4.0, "kept": 2.0, "broken": 2.0}, "kept_back_bonds": {"to": "O", "length_Å": [1.88, 1.865], "ICOHP_eV": [-5.37, -5.62], "ICOBI": [0.57, 0.592]}}, {"atoms": "1 In, bonded to 1 Cl of the added atoms", "rise_Å": 0.05, "Bader_charge_e": [1.84, 1.9], "change_of_Löwdin_charge_e": -0.14, "back_bonds_an_atom": {"before": 4.0, "kept": 4.0}, "kept_back_bonds": {"to": "O", "length_Å": [2.086, 2.135], "ICOHP_eV": [-4.43, -3.73], "ICOBI": [0.587, 0.451]}}, {"atoms": "5 O, bonded to 1 H of the added atoms", "rise_Å": -0.19, "Bader_charge_e": [-1.23, -1.28], "change_of_Löwdin_charge_e": 0.16, "back_bonds_an_atom": {"before": 2.6, "kept": 1.8, "broken": 0.8, "new": {"In": 0.2, "Ga": 0.2}}, "kept_back_bonds": {"to": "Ga, In, Zn", "length_Å": [1.899, 2.032], "ICOHP_eV": [-5.23, -3.79], "ICOBI": [0.625, 0.408]}}, {"atoms": "1 lifted O, bonded to 2 H of the added atoms", "rise_Å": 1.57, "Bader_charge_e": [-1.22, -1.2], "change_of_Löwdin_charge_e": 0.09, "back_bonds_an_atom": {"before": 2.0, "kept": 0.0, "broken": 2.0}}, {"atoms": "3 Zn, bonded to 1 Cl of the added atoms", "rise_Å": 0.1, "Bader_charge_e": [1.3, 1.3], "change_of_Löwdin_charge_e": -0.01, "back_bonds_an_atom": {"before": 3.3, "kept": 2.3, "broken": 1.0, "new": {"O": 0.7}}, "kept_back_bonds": {"to": "O", "length_Å": [1.97, 1.948], "ICOHP_eV": [-1.8, -1.84], "ICOBI": [0.236, 0.233]}}, {"atoms": "1 Zn, bonded to 2 Cl of the added atoms", "rise_Å": 1.27, "Bader_charge_e": [1.28, 1.25], "change_of_Löwdin_charge_e": -0.06, "back_bonds_an_atom": {"before": 3.0, "kept": 2.0, "broken": 1.0}, "kept_back_bonds": {"to": "O", "length_Å": [1.881, 2.035], "ICOHP_eV": [-2.12, -1.3], "ICOBI": [0.294, 0.174]}}], "broken_back_bonds_in_the_cell": 8, "held_by_hydrogen_bonds_alone": {"H₂O": 1}}, "levels_eV": {"about": "The edges are the highest filled and lowest empty levels on the mesh, from the vacuum over the top face. The whole slab's are often states of its untreated back, so the upper half's take only levels with a third or more of their weight above about the starting slab's middle, and can jump by 1 eV or more as a level crosses that share. They are a thin slab's, which may be surface states, and aren't the bulk's ionisation energy or electron affinity.", "edges": {"r²SCAN+rVV10": {"before": {"whole_slab": [-7.22, -5.3], "upper_half": [-7.22, -5.3]}, "after": {"whole_slab": [-7.87, -5.59], "upper_half": [-7.87, -5.59]}}, "HSE06": {"before": {"whole_slab": [-8.01, -4.99], "upper_half": [-8.01, -4.99]}, "after": {"whole_slab": [-8.64, -5.33], "upper_half": [-8.64, -5.33]}}}, "rise_of_the_vacuum_level_over_the_held_atoms'_potential": {"r²SCAN+rVV10": 0.38, "RPBE": 0.46, "rev-vdW-DF2": 0.34, "HSE06": 0.42}}, "other_structures": {"others_that_r²SCAN+rVV10_relaxed_to_within_0.01_to_0.2_eV_a_cell": 1, "some_with_other_sites_or_bonds (which needn't be the next lowest)": [{"r²SCAN+rVV10_energy_above_this_one_eV_a_cell": 0.18, "added_atoms": "7 H bonded to 1 O; 2 Cl bonded to 1 Ga; 2 Cl bonded to 1 Zn; 1 Cl bonded to 1 In; 1 Cl bonded to 2 Zn; 1 Cl bonded to 2 Zn, with at least one of those over 0.6 Å above it. Broken bonds of the surface's own: 10. New ones: 4."}, {"r²SCAN+rVV10_energy_above_this_one_eV_a_cell": 0.21, "added_atoms": "7 H bonded to 1 O; 2 Cl bonded to 1 Ga; 2 Cl bonded to 1 Ga and 1 Zn; 1 Cl bonded to 1 In; 1 Cl bonded to 1 Zn; 1 Cl bonded to 2 Zn. Broken bonds of the surface's own: 7. New ones: 4."}, {"r²SCAN+rVV10_energy_above_this_one_eV_a_cell": 0.47, "added_atoms": "7 H bonded to 1 O; 2 Cl bonded to 1 Ga and 1 Zn; 1 Cl bonded to 1 Ga; 1 Cl bonded to 1 In; 1 Cl bonded to 1 Zn; 1 Cl bonded to 2 Ga; 1 Cl bonded to 2 Zn. Broken bonds of the surface's own: 8. New ones: 4."}]}, "structure": {"about": "Relaxed in r²SCAN+rVV10, in Cartesian Å, and without its 47 deepest atoms.", "cell": [[10.829, 0.0, 0.0], [0.318, 10.751, 0.0], [0.0, 0.0, 31.0]], "added": ["H 4.14 2.47 14.85", "Cl 8.38 6.36 14.66", "H 5.57 3.00 14.55", "Cl 2.08 1.35 14.24", "H 0.16 4.11 14.03", "Cl 7.65 2.67 13.95", "H 10.48 6.62 13.78", "Cl 9.98 10.26 13.71", "Cl 6.19 9.80 13.51", "H 4.15 3.48 13.18", "H 9.93 2.67 12.35", "Cl 5.82 5.92 12.23", "Cl 3.12 8.76 12.21", "H 0.88 7.50 10.54"], "others": ["O 4.63 3.25 14.56", "O 0.29 3.97 13.09", "O 10.86 6.83 12.91", "Zn 8.17 0.92 12.69", "Ga 7.93 6.37 12.54", "In 1.81 2.69 12.29", "Zn 10.12 8.53 12.28", "O 3.69 3.58 12.25", "Ga 10.94 5.35 11.69", "O 8.32 7.96 11.68", "O 9.44 2.24 11.62", "Ga 7.04 9.29 11.60", "O 9.00 5.17 11.57", "O 7.47 0.13 11.05", "Ga 8.23 3.60 11.04", "Zn 1.80 10.15 11.01", "O 1.32 1.26 10.90", "O 6.53 3.00 10.90", "Ga 4.71 3.39 10.75", "O 11.02 9.10 10.68", "O 1.02 4.02 10.63", "O 0.99 6.53 10.50", "Zn 4.13 8.61 10.18", "O 6.06 8.60 10.18", "O 4.37 1.73 9.91", "In 10.74 2.18 9.65", "In 6.48 1.28 9.61", "O 4.21 4.62 9.51", "O 2.99 10.17 9.34", "O 8.94 3.35 9.31", "In 2.28 5.44 9.27", "O 7.20 5.73 9.19", "Ga 7.10 7.56 9.09", "Ga 10.27 9.34 9.05", "O 3.31 7.38 8.92", "Ga 2.93 1.22 8.83", "O 9.99 0.36 8.56", "O 8.76 8.31 8.44", "Ga 8.69 4.97 8.43", "O 1.52 2.34 8.29", "Zn 5.69 4.58 8.26", "O 10.41 5.50 8.16", "O 6.56 0.08 7.98", "Zn 2.42 8.98 7.97", "O 6.47 2.80 7.96", "O 0.55 8.57 7.78"]}, "run_times": ["r²SCAN+rVV10 relaxation of the starting surface in our DFT code, with other functionals' single points (93 atoms): 1,005 s on 16 vCPUs (Intel Xeon).", "r²SCAN+rVV10 relaxations of a gas in our DFT code, with other functionals' single points, 5 runs (2 to 4 atoms): 89 to 800 s each on 8 vCPUs (AMD EPYC, Intel Xeon).", "relaxations with the treatment undone, on the learned potential PET-MAD-S (1.6): 25 s on 16 vCPUs (Intel Xeon 6975P-C).", "HSE06 single points in our DFT code, from r²SCAN+rVV10's states (93 atoms): 36 s on one H200.", "basin hopping on the learned potentials PET-MAD-XS and PET-MAD-S (1.6), 5 runs (107 atoms): 1,866 to 4,890 s each on 16 vCPUs (AMD EPYC, Intel Xeon).", "random changes to structures, with no calculation, 2 runs: 6 to 9 s each on 4 vCPUs (Intel Xeon).", "relaxations with a learned potential, and not DFT, 6 runs (107 atoms): 2 to 25 s each on one shared H100.", "r²SCAN+rVV10 relaxations of a coverage's candidates in our DFT code, with other functionals' single points, 3 runs (107 atoms): 760 to 3,938 s each on 16 vCPUs (Intel Xeon, Intel Xeon 6975P-C).", "r²SCAN+rVV10 relaxations of the surfaces that products leave behind, in our DFT code, with other functionals' single points (103 atoms): 3,670 s on 16 vCPUs (AMD EPYC 9755).", "HSE06 single points in our DFT code, from r²SCAN+rVV10's states (107 atoms): 132 s on one H100."]}